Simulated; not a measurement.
{"formula": "Ge2P2S6", "space_group": "Pc", "property": "point defect", "of": {"defect": "Ge vacancy", "site_is_one_of": [["Ge", "2a", 0, 0.0947, 0], ["Ge", "2a", 0.4294, 0.3554, 0.4645]]}, "method": {"name": "r²SCAN+rVV10 supercell at one k-point, searched from several starting structures in PBEsol, corrected for its size, and set against HSE06's band edges", "program": "VASP 6.6.1, with our DFT code for the band edges and the permittivity, and pydefect 0.10.1 for the correction"}, "notes": ["Charges from +2 to −2 were calculated, in a supercell of 60 atoms whose images lie 9.8 Å apart. There, at one mean-value k-point, away from Γ, VASP relaxed 17 defect structures with PBEsol, and then, with r²SCAN+rVV10, the best at each charge that the defect held. A relaxation stops, often at its first step in the second functional, once it is predicted to gain under 4 meV more in the first or 8 meV in the second, and that gain is counted. One that runs out of steps may have up to 50 meV left. The size correction (after Kumagai and Oba) uses a static permittivity of 9 to 21 by axis.", "Only the nearest neighbours are listed, so longer bonds may be left out.", "The remaining notes are on the crystal's structure and ground state.", "The gap in r²SCAN+rVV10 is typically 20 to 30% too narrow, by our tests."], "caution": "Some of these results are doubtful; see the notes after them.", "structure": {"cell": {"a": 6.398, "b": 7.442, "c": 11.456, "beta": 123.29}, "sites": [["Ge", "2a", 0, 0.0947, 0], ["Ge", "2a", 0.4294, 0.3554, 0.4645], ["P", "2a", 0.8321, 0.1365, 0.2346], ["P", "2a", 0.8292, 0.3556, 0.3659], ["S", "2a", 0.0524, 0.4567, 0.8591], ["S", "2a", 0.2018, 0.0715, 0.3388], ["S", "2a", 0.4757, 0.4519, 0.276], ["S", "2a", 0.649, 0.0689, 0.7574], ["S", "2a", 0.6759, 0.2262, 0.0384], ["S", "2a", 0.9667, 0.2328, 0.5529]], "relaxed_in": "r²SCAN+rVV10", "starting_structure": "a guess, made by putting other elements into another crystal's structure, and relaxing or resizing it with learned potentials"}, "values": {"stable_charges": null, "transition_levels": null, "formation_energy_with_fermi_level_at_valence_band_top_eV": null, "formation_energy_with_fermi_level_in_mid_gap_eV": null}, "ground_state": {"method": "r²SCAN+rVV10", "program": "our DFT code", "energy_above_hull_meV_per_atom": 19, "magnetic_order": "none"}, "notes_on_the_results": {"notes": ["The band edges are HSE06's, by our DFT code, 2.9 eV apart. Aligned by the mean electrostatic potential, HSE06's valence-band top lies 0.27 eV below r²SCAN+rVV10's, and its conduction-band bottom 0.27 eV above r²SCAN+rVV10's, whose gap is 2.35 eV with the supercell's settings. Unless it is said below, a deep level stays put while those edges move, so its depth changes by that edge's shift.", "The defect's levels aren't settled, since at a charge of +2 the whole cell rearranged. Started from the same rearrangement, the perfect supercell gains nothing that matters in PBEsol, so the rearrangement is the defect's own, and reaches too far for this cell.", "The study goes on without counting those runs of the defect, so none of the numbers below is settled. As the Fermi level rises through the gap, the defect's charge goes from 0 to −2. (0/−2) lies 1.02 eV above the valence-band top and 1.87 eV below the conduction-band bottom. It takes more than one electron at once (negative U), and there the charge −1 lies 0.16 eV higher.", "At a charge of 0, one S atom nearby moves 1.1 Å, and then has 1 P at 2.10 Å and 1 Ge at 2.26 Å, while one other S atom moves 0.6 Å. At a charge of −2, its 3 nearest S (at first 2.44 to 2.55 Å away) move by 0.1 to 0.4 Å outwards.", "Formation energy, not settled: 0.09 eV with the Fermi level in mid-gap (0.95 eV at the valence-band top and −2.80 eV at the conduction-band bottom), under the conditions of growth that favour the defect most, with a chemical potential, counted from the element at 0 K, of −0.54 eV for Ge, in equilibrium with solid GeS₂ from the Materials Project, solid PS (structure by analogy) and solid P₄S₇ from the Materials Project. Under the conditions that favour it least, it costs 0.07 eV more. Where the energy is below zero, the defect would form until it had moved the Fermi level. These energies put the crystal 19 meV per atom above its competing phases of other formulas, which is within the functional's error, so it is taken as level with them, which narrows the chemical potentials' range or fixes them.", "At a charge of 0 the defect can capture an electron from the conduction-band bottom, which frees 1.71 eV. Its luminescence isn't settled, since its levels aren't, so these numbers are only for information. The atoms then move, by 7.1 amu^½ Å in mass-weighted distance, and give 1.11 eV to phonons, so the emission peaks at 0.60 eV. Of that relaxation, 0.11 eV is the correction for the cell's size, mostly for the ions' polarisation beyond it. The motion and its forces are only those within the cell. By the forces that set off that motion, the phonons' mean energy is 30 meV, and so the Huang–Rhys factor is 38. That makes the band 0.43 eV wide at half its height in the cold, and 0.59 eV at 300 K. The two states' parabolas cross 0.08 eV up, which is the classical barrier to capture without light. Any error in HSE06's gap passes into these energies. This capture is at the level (0/−1), 1.18 eV above the valence-band top and 1.71 eV below the conduction-band bottom. That isn't among the levels above, since the state at a charge of −1 misses being stable by 0.16 eV where it comes nearest. In that state, with one unpaired electron and 76% of the atoms' spin on one Ge and two S, its 3 nearest S (at first 2.44 to 2.55 Å away) move by 0.1 to 0.3 Å outwards, and one Ge and one S have formed a bond of 2.56 Å.", "At a charge of +2 at least one starting structure didn't settle, or rearranged the whole cell, and is left out. It didn't settle on every site, so a lower one may have been missed.", "These further numbers aren't settled. Another state at a charge of +2 isn't counted, since the whole cell rearranged. If it is counted, then by r²SCAN+rVV10's own states, at +2, +1, 0, −1 and −2, (+2/0) lies 0.40 eV above the valence-band top."], "on_the_method": {"known_error": "This sort of defect wasn't checked systematically, but donors' levels deeper than 0.1 eV were 0.4 eV from measured ones on average, and anion vacancies' 0.6 eV; formation energies were 0.5 eV off for Schottky and Frenkel pairs, nearly all in halides, and a like calculation of neutral oxygen vacancies was 0.8 eV off."}}, "run_times": {"this_property": ["Our DFT code, r²SCAN single point (20 atoms, 24 k-points): 17 s on 4 vCPUs (AMD EPYC).", "Our DFT code, r²SCAN single point (20 atoms, 90 k-points): 13 s on 16 vCPUs (AMD EPYC).", "Our DFT code, r²SCAN single point with band energies, 2 runs (20 atoms, 24 k-points): 14 s (bands at 33 k-points) and 28 s (bands at 75 k-points) on 16 vCPUs (AMD EPYC).", "Our DFT code, r²SCAN single point with band energies (20 atoms, 24 k-points, bands at 9 k-points): 22 s on 4 vCPUs (AMD EPYC).", "Our DFT code, HSE06 single point with band energies (20 atoms, 24 k-points, bands at 3 k-points): 5.4 min on 16 vCPUs (AMD EPYC).", "Our DFT code, r²SCAN single point with band energies (20 atoms, 54 k-points, bands at 4 k-points): 7 s on 16 vCPUs (AMD EPYC).", "Our DFT code, r²SCAN DFPT Γ-point phonons, permittivity and Born charges with their ground state (20 atoms, 36 k-points, further k-points of its own for the field's response): 91 s on 16 vCPUs (AMD EPYC).", "pydefect, finite-size charge corrections, 20 runs: 2 to 3 s each on 4 vCPUs (AMD EPYC), summing to 46 s.", "Its runs, timed or not, include those on the perfect crystal, and any on an element, but not those behind its hull of competing phases."]}}